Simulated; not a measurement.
{"formula": "CuInSe2", "space_group": "I-42d", "property": "relaxed structure and ground state", "method": {"name": "PBE", "program": "VASP 6.6.1", "in_general": "The crystal is relaxed with density functional theory in VASP, a plane-wave PAW code, using PBE, a GGA functional, with spin. DFT starts from a learned potential's guess (PET-MAD or PET-OMat) where that lies near the starting structure, and from the starting structure too where the guess goes far. A few collinear magnetic orders are tried wherever a moment survives, and the relaxation keeps the starting symmetry unless such an order lowers it. All this is at 0 K, for perfectly ordered crystals, without zero-point energy, spin–orbit coupling, a Hubbard U or long-range dispersion forces. VASP gives the energies, forces and stresses, and our own optimiser moves the atoms and the cell, with the stress corrected for the finite cutoff."}, "structure": {"cell": {"a": 5.87, "c": 11.815}, "sites": [["Cu", "4a", 0, 0, 0], ["In", "4b", 0, 0, 0.5], ["Se", "8d", 0.2186, 0.25, 0.125]], "relaxed_in": "PBE", "starting_structure": "a measured one from the Crystallography Open Database", "before_relaxation": {"space_group": "I-42d", "cell": {"a": 5.784, "c": 11.621}, "sites": [["Cu", "4a", 0, 0, 0], ["In", "4b", 0, 0, 0.5], ["Se", "8d", 0.2274, 0.25, 0.125]]}}, "values": {"volume_Å3_per_atom": 25.45, "density_g_per_cm3": 5.49, "formation_energy_eV_per_atom": -0.438, "band_gap_eV": 0.0, "magnetic_order": "none"}, "measured": ["Measured at 293 K: a = 5.784 Å and c = 11.621 Å (Souilah et al., Journal of Solid State Chemistry, 2010; COD 1563481). The relaxed volume is 4.7% larger. In the measured cell, the relaxed fractional coordinates put every atom within 0.06 Å of its measured place."], "notes_on_the_results": {"notes": ["Relaxed CuInSe₂: space group I-42d, 8 atoms in the primitive cell, 25.45 Å³ per atom, 5.49 g/cm³", "Neighbours: Cu has 4 Se at 2.45 Å [CuSe₄ tetrahedron]. In has 4 Se at 2.66 Å [InSe₄ tetrahedron]. Se has 2 Cu at 2.45 Å and 2 In at 2.66 Å.", "Formation energy: −0.438 eV per atom, from fcc Cu (space group Fm-3m), tetragonal In (space group I4/mmm) and trigonal Se (space group P3_121).", "Magnetism: no moments. No lower state came from starting with parallel spins.", "Band gap (PBE): none, or under 0.05 eV, as the valence and conduction bands touch or nearly do. They are at most 0.01 eV apart, and the search goes no further. The density of states at the Fermi level, averaged over about 0.1 eV, is under 0.02 per eV per atom."]}, "run_times": {"this_calculation": ["VASP, PBE single point, 4 runs (8 atoms): from 22 s (147 k-points, light settings) to 52 s (147 k-points, spin-polarised, light settings) on 16 vCPUs (AMD EPYC), summing to 2.2 min.", "The learned potential PET-OMat, finite-difference Hessian to precondition DFT's relaxation (8 atoms): 10 s on 4 vCPUs (AMD EPYC).", "VASP, PBE relaxation (8 atoms, 5×5×5 k-mesh, 3 steps): 79 s on 16 vCPUs (AMD EPYC).", "VASP, PBE single point with band energies (8 atoms, 245 k-points, bands at 272 k-points): 3.3 min on 16 vCPUs (AMD EPYC).", "Together these used 1.8 vCPU-hours."]}}